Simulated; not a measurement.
{"fragment": "SiH2F", "formula": "SiH2F", "face": "C49-TiSi₂(021)", "about": "Part of a network of reactions for the thermal atomic layer deposition of TiSi2 on itself. The slab was cut from the crystal at rev-vdW-DF2's lattice (a = 3.537, b = 13.585, c = 3.572 Å), and is 8.6 Å thick, with its lowest 56% of atoms held and Si outermost. In rev-vdW-DF2 it had the lowest surface energy, by only 0.1%, of 34 endings of 9 low-index faces that aren't polar, each in its smallest cell, at chemical potentials midway between those of the film's equilibria with its two neighbouring solids. In rev-vdW-DF2's tests of this slab with Cl, CO and an adatom, a finer k-mesh than the energies' moved an energy of adsorption by up to 0.010 eV (0.7%), a wider cell (where the site was the same) by 0.01 eV (0.8%), and more held layers by 0.04 eV (3.3%), where the percentages are of those energies' mean size. By rev-vdW-DF2's static energies this ending would take up more Si even at the film's Si-poor limit, so a lone fragment here binds to a face that would probably be partly covered. The solid TiSi2 of a cycle's reactions is the usual form, against which this one's static energy is -0.015 eV an atom in rev-vdW-DF2. The film is taken to be this form of the crystal, though it may grow in another, or be amorphous.", "method": "Plane-wave PAW DFT. rev-vdW-DF2 made the structures and vibrations, from starts that learned potentials proposed, and r²SCAN+rVV10, optB88-vdW and RPBE are single points on those structures. optB88-vdW is close kin to rev-vdW-DF2, so their agreement shows little, and RPBE has no dispersion, so it binds large fragments too weakly. A star marks what is adsorbed. Each fragment is alone in its cell on a clean face, where a film that grows is crowded and rough. Energies are electronic, with no zero-point energy unless they say so. The slab is Ti30Si60, with its lowest 50 atoms held, in a cell of 1.36 nm² by 25 Å, with a dipole correction. Its k-mesh is 2×2 shifted for structures and 3×3 for energies, which are extrapolated from a Gaussian smearing of 0.2 eV. Each energy had a search for lower electronic states. rev-vdW-DF2's also tested for a magnet, and the other methods have spin only where it found one. Free molecules and solids were relaxed in rev-vdW-DF2 too, in cells and meshes of their own, and each method has one cutoff for them and the slab. Atoms count as bonded within 1.22 times the sum of their covalent radii plus 0.1 Å, and hollows of different stacking aren't told apart. Wavenumbers are with the slab held still, so by the reduced mass the stretch of a bond to one of its atoms is too low, by up to about half where that atom is much the lighter.", "search": "The learned potential PET-MAD relaxed 40 starts, which were made by docking it at random sites. It then tried 16 changes to the lowest. Another learned potential relaxed 96 more starts. DFT relaxed 5 of the proposed structures.", "known_errors": ["Against 9 binding energies of H, O and small molecules on Ru, Rh and Ir, derived from measurements, the mean absolute error was 0.33 eV (29% of the mean size) in rev-vdW-DF2, 0.49 (43%) in r²SCAN+rVV10, 0.33 (29%) in optB88-vdW and 0.29 (25%) in RPBE. In rev-vdW-DF2, all of them were too strong. RPBE's error is mostly that of NH₃ and two alkanes, which it binds too weakly or not at all. In rev-vdW-DF2, 7 differences between them of over 0.2 eV (0.61 on average) were 25% off, and 100% had the right sign. So rev-vdW-DF2 missed our pass mark (0.2 eV and 25%, with differences under 50% off and 85% right in sign). Trends between faces are barely tested. No measured case had a halogen, a precursor or a large ligand, or was on Mo or a compound.", "A random 75 early fragments were searched again, about three times as hard and from another seed. In rev-vdW-DF2 that found a state over 0.1 eV lower (3% of a mean formation energy) in 6 of them, by at most 0.8 eV. The larger ones among them had had about 50 to 65 starts on PET-MAD, where later ones have 112."], "first_starts_that_became_something_else_on_PET-MAD": {"SiH2* + F*": 4, "SiH* + F* + H*": 1}, "formation_energy_eV": {"reaction": "HF(g) + SiH4(g) → SiH2F* + 1.5 H2(g)", "rev-vdW-DF2": -1.99, "r²SCAN+rVV10": -2.13, "optB88-vdW": -2.01, "RPBE": -1.35, "range": "0.78 eV, 42% of their mean size (0.14 eV without RPBE)", "signs": "agree"}, "in_rev-vdW-DF2": {"bonded": "Si to 1 Si and 1 Ti; H to 1 Ti", "bonds_to_the_slab_Å": {"Si2–Si(s)": [2.3], "Si2–Ti(s)": [2.87], "H3–Ti(s)": [1.95]}, "own_bonds_Å": {"F1–Si2": 1.61, "Si2–H3": 1.56, "Si2–H4": 1.49}, "bader_charge_e": -0.24, "bader_charges_e": {"F1": -0.86, "Si2": 1.93, "H3": -0.68, "H4": -0.63}, "work_function_eV": {"clean": 4.95, "with_it": 4.91}, "d_band_centre_of_the_bonded_atoms_when_clean_eV": 1.01, "largest_move_of_a_slab_atom_Å": 0.26, "wavenumbers_cm-1": "52 95 158 200 315 480 678 768 832 1164 1755 2175", "poses_and_their_eV_above_it_on_the_structures_mesh": [["Si to 1 Si and 1 Ti; H to 1 Ti", 0.0], ["Si to 1 Si", 0.22], ["Si to 1 Si", 0.24], ["Si to 1 Si and 1 Ti; H to 1 Ti", 0.42]], "structure_Å": "F1 0.00 0.00 2.42; Si2 -0.94 0.92 1.48; H3 0.03 2.03 0.98; H4 -1.89 1.65 2.36; Ti(s) 0.07 2.00 -0.98; Si(s) -1.78 -0.13 -0.38"}, "run_times": ["a search for a fragment's poses with the learned potential PET-MAD (94 atoms): 159 s on 16 vCPUs (AMD EPYC).", "relaxations with a learned potential, and not DFT (94 atoms): 14 s on one shared H100.", "rev-vdW-DF2 relaxation of a slab, 6 runs (90 to 94 atoms): 52 to 325 s each on 16 vCPUs (AMD EPYC, Intel Xeon).", "rev-vdW-DF2 single point on a slab, with a search for lower electronic states, 3 runs (90 to 94 atoms): 31 to 283 s each on 16 vCPUs (AMD EPYC, Intel Xeon).", "r²SCAN+rVV10 single point on a slab, with a search for lower electronic states, 2 runs (90 to 94 atoms): 119 to 699 s each on 16 vCPUs (AMD EPYC).", "optB88-vdW single point on a slab, with a search for lower electronic states, 2 runs (90 to 94 atoms): 33 to 78 s each on 16 vCPUs (AMD EPYC, Intel Xeon).", "RPBE single point on a slab, with a search for lower electronic states, 2 runs (90 to 94 atoms): 31 to 44 s each on 16 vCPUs (AMD EPYC).", "rev-vdW-DF2 force constants of an adsorbate by finite differences in the DFT code (94 atoms): 446 s on 16 vCPUs (Intel Xeon)."]}